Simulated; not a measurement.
{"formula": "MgAg9Ga2", "space_group": "P4/mmm", "property": "Bader charges", "method": {"name": "r²SCAN, with Bader's analysis of the density", "program": "our DFT code", "known_error": "In our tests on over 100 crystals, our DFT code's and VASP's mean charges of an element differed by 0.01 e in the median, and by about 0.3 e at most, in perchlorates, where our DFT code's match a calculation with all the electrons."}, "notes": ["Sites are numbered by element in the order of the structure's list, and are given only where an element's atoms differ by 0.05 e or more.", "A Bader charge is not an oxidation state: in a salt it's usually smaller, and in an alloy it also counts how the atoms share the space.", "Our own script averages the atoms' charges, and gives any maximum of the density on a bond between two like atoms of a non-metal or metalloid to those atoms.", "Electrons between the atoms, as in an electride, count as an atom's unless the density has a maximum there."], "values": {"mean_charges_e": {"Mg": 1.57, "Ag": -0.23, "Ga": 0.25}, "charges_of_unlike_sites_e": {"Ag1": -0.52, "Ag2": -0.09, "Ag3": -0.09, "Ag4": -0.3}, "mean_basin_volumes_Å3": {"Mg": 6.2, "Ag": 18.6, "Ga": 15.7}}, "structure": {"cell": {"a": 4.102, "c": 12.201}, "sites": [["Mg", "1a", 0, 0, 0], ["Ag", "1c", 0.5, 0.5, 0], ["Ag", "2e", 0, 0.5, 0.5], ["Ag", "2h", 0.5, 0.5, 0.3352], ["Ag", "4i", 0, 0.5, 0.1697], ["Ga", "2g", 0, 0, 0.335]], "relaxed_in": "r²SCAN", "starting_structure": "a calculated one from the Alexandria database"}, "ground_state": {"method": "r²SCAN", "program": "our DFT code", "energy_above_hull_meV_per_atom": 25, "magnetic_order": "none"}, "run_times": {"this_property": ["Our DFT code, r²SCAN single point with Bader charges (12 atoms, 432 k-points): 42 s on 4 vCPUs (Intel Xeon)."]}}